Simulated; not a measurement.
{"formula": "C18H16Cl2N2O10", "space_group": "P-1", "property": "relaxed structure and formation energy", "method": {"name": "r²SCAN+rVV10", "program": "dft", "known_error": "On molecular and organic crystals with hydrogen in our tests, none with a Hubbard U, it put 14 formation energies 0.1 eV per atom below their measured enthalpies, and made volumes 5% too small, on average. Its competing phases and elements may have used any of our builds. Put on one zero, their energies agreed within 0.13 meV per atom in nine of ten, but about one magnetic run in fifty ended in another state."}, "notes": ["The hull is built from a list of measured and predicted phases of these elements, in the same method. Most of those were relaxed by a learned potential and then loosely by DFT, which in a few left the potential's cell as it was.", "The formation energy leaves out zero-point energy, which matters with so much hydrogen.", "The cohesive energy is relative to free atoms, and not to free molecules.", "An organic compound can lie far above the hull and still keep, since its bonds change only over high barriers.", "The groups are judged by their atoms' distances, and leave out bonds to metals.", "A label such as C1 counts that element's sites, in the structure's order.", "The formation energy is relative to graphite, H₂ molecules, O₂ molecules, N₂ molecules and Cl₂ molecules.", "Our list of phases has no other structure of this formula, so none was compared."], "caution": "Some of these results are doubtful; see the notes after them.", "structure": {"cell": {"a": 6.745, "b": 8.215, "c": 9.551, "alpha": 106.21, "beta": 93.14, "gamma": 108.78}, "sites": [["C", "2i", 0.0281, 0.1748, 0.4978], ["C", "2i", 0.0507, 0.0304, 0.3681], ["C", "2i", 0.2065, 0.4728, 0.9262], ["C", "2i", 0.254, 0.4347, 0.0538], ["C", "2i", 0.2529, 0.6527, 0.9352], ["C", "2i", 0.3394, 0.7942, 0.0655], ["C", "2i", 0.3453, 0.5737, 0.188], ["C", "2i", 0.3848, 0.7528, 0.1915], ["C", "2i", 0.4097, 0.5404, 0.3256], ["H", "2i", -0.001, 0.9525, 0.7357], ["H", "2i", 0.1343, 0.3093, 0.5033], ["H", "2i", 0.135, 0.826, 0.5119], ["H", "2i", 0.1371, 0.3648, 0.8223], ["H", "2i", 0.2168, 0.0375, 0.3746], ["H", "2i", 0.3723, 0.9327, 0.0682], ["H", "2i", 0.4617, 0.6355, 0.5349], ["H", "2i", 0.4571, 0.8602, 0.2946], ["O", "2i", 0.0822, 0.145, 0.6331], ["O", "2i", 0.0772, 0.5732, 0.6983], ["O", "2i", 0.2957, 0.8486, 0.798], ["O", "2i", 0.4126, 0.6655, 0.4466], ["O", "2i", 0.4608, 0.409, 0.3238], ["N", "2i", 0.2052, 0.6942, 0.8004], ["Cl", "2i", 0.1833, 0.2078, 0.0396]], "relaxed_in": "r²SCAN+rVV10", "before_relaxation": {"source": "a measured one from the Crystallography Open Database", "space_group": "P-1", "cell": {"a": 6.918, "b": 8.368, "c": 9.714, "alpha": 106.78, "beta": 93.77, "gamma": 108.43}, "sites": [["C", "2i", 0.0111, 0.1667, 0.4933], ["C", "2i", 0.0378, 0.0258, 0.3684], ["C", "2i", 0.208, 0.4724, 0.9305], ["C", "2i", 0.2552, 0.4356, 0.0568], ["C", "2i", 0.2564, 0.6495, 0.9411], ["C", "2i", 0.3447, 0.7895, 0.07], ["C", "2i", 0.3471, 0.5728, 0.1894], ["C", "2i", 0.3892, 0.7489, 0.1945], ["C", "2i", 0.4092, 0.5386, 0.3254], ["H", "2i", 0.0107, 0.9614, 0.7246], ["H", "2i", 0.0947, 0.2859, 0.491], ["H", "2i", 0.1359, 0.8431, 0.5158], ["H", "2i", 0.1449, 0.3794, 0.8405], ["H", "2i", 0.1864, 0.0416, 0.3738], ["H", "2i", 0.374, 0.9095, 0.0732], ["H", "2i", 0.442, 0.635, 0.514], ["H", "2i", 0.4492, 0.8425, 0.2846], ["O", "2i", 0.075, 0.1476, 0.6293], ["O", "2i", 0.084, 0.5715, 0.7053], ["O", "2i", 0.296, 0.8425, 0.8076], ["O", "2i", 0.4069, 0.6608, 0.4453], ["O", "2i", 0.4633, 0.4129, 0.324], ["N", "2i", 0.2088, 0.6903, 0.8079], ["Cl", "2i", 0.1836, 0.2122, 0.0419]]}}, "values": {"formation_energy_eV_per_atom": -0.318, "energy_above_hull_meV_per_atom": 385, "cohesive_energy_eV_per_atom": 4.84, "band_gap_eV": 1.64, "gap_is_direct": false, "least_direct_gap_eV": 1.66, "density_g_per_cm3": 1.72, "volume_Å3_per_atom": 9.9, "magnetic_order": "none", "covalent_groups_of_non_metals_per_formula_unit": {"C4H8O2": 1, "C7H4ClNO4": 2}, "dimensions_of_bonding": 0, "is_polar": false, "nearest_neighbours_Å": {"H–O": 1.01, "C–H": 1.08, "O–N": 1.22, "C–O": 1.23, "C–C": 1.38, "C–Cl": 1.73}, "neighbours": {"C1 and C2": "2 H at 1.09 to 1.10 Å (108 to 109° apart), 1 O at 1.43 Å and 1 C at 1.51 Å (O–C–C 110°)", "C3, C6 and C8": "1 H at 1.08 to 1.09 Å and 2 C at 1.38 to 1.40 Å (C–C–C 118 to 121°)", "C4": "2 C at 1.39 and 1.40 Å (121° apart) and 1 Cl at 1.73 Å", "C5": "2 C at 1.38 Å and 1 N at 1.47 Å", "C7": "3 C (2 at 1.40 and 1 at 1.49 Å)", "C9": "2 O at 1.23 and 1.31 Å (124° apart) and 1 C at 1.49 Å", "H1, H2, H3, H4, H5, H6 and H8": "1 C at 1.08 to 1.10 Å", "H7": "1 O at 1.01 Å, facing 1 O at 1.60 Å (O–H···O 179°)", "O1": "2 C at 1.43 Å (110° apart)", "O2 and O3": "1 N at 1.22 Å", "O4": "1 H at 1.01 Å and 1 C at 1.31 Å", "O5": "1 C at 1.23 Å", "N": "2 O at 1.22 Å (124° apart) and 1 C at 1.47 Å", "Cl": "1 C at 1.73 Å"}, "lowest_mixture_of_other_formulas": [{"formula": "C", "share_of_atoms": 0.312}, {"formula": "H2O", "space_group": "R-3", "share_of_atoms": 0.25, "formation_energy_eV_per_atom": -1.067, "structure_is_from": "the Materials Project"}, {"formula": "NH4Cl", "space_group": "P-43m", "share_of_atoms": 0.25, "formation_energy_eV_per_atom": -0.706, "structure_is_from": "the Materials Project"}, {"formula": "CO2", "space_group": "Pa-3", "share_of_atoms": 0.188, "formation_energy_eV_per_atom": -1.384, "structure_is_from": "the Materials Project"}], "energy_above_that_mixture_meV_per_atom": 385}, "measured": ["Measured at 136 K: a = 6.918 Å, b = 8.368 Å, c = 9.714 Å, α = 106.78°, β = 93.77° and γ = 108.43° (Aitipamula et al., CrystEngComm, 2011; COD 7205316). The relaxed volume is 5.6% smaller. In the measured cell, the relaxed fractional coordinates put every atom but H within 0.12 Å of its measured place, and every H within 0.28 Å. A measured place of H is often rough, above all where it was found with X-rays, which hardly see H and put it too near the atom that it is bonded to.", "Measured: volume 10.48 Å³/atom (136 K, diffraction)."], "notes_on_the_results": {"notes": ["DFT reaches this structure both by itself and after a learned potential has taken the relaxation's first steps. No distortion of lower symmetry was looked for, except any that an order of spins or orbitals brings, so the crystal may be unstable against one.", "Its volume ends 6% smaller than in the measured structure from which it began. The calculation leaves out thermal and zero-point expansion.", "The strongest bonds, judged by their lengths, form separate C₇H₄O₄NCl and C₄H₈O₂ groups, and the shortest contact between those is H–O at 1.60 Å. That joins two of one kind of part, and not parts of different kinds. Between atoms other than H it is O–O at 2.61 Å.", "No moments survive from a start with parallel spins.", "The band gap is indirect, from the zone-boundary point k = (0.5, 0, 0) to Γ. The least direct gap lies at Γ. Here k is in the reciprocal axes of the conventional cell.", "In our tests on crystals of molecules, so narrow a gap in r²SCAN+rVV10 was typically 25 to 40% narrower than HSE06's, which may itself be too narrow."]}, "run_times": {"relaxation_and_ground_state": ["The learned potential PET-MAD, first guess at the structure, which DFT may not use (48 atoms): 19 s on 4 vCPUs (Intel Xeon).", "r²SCAN+rVV10 single point, 2 runs (48 atoms, 24 k-points, spin-polarised): 12 to 17 s each on 16 vCPUs (AMD EPYC).", "r²SCAN+rVV10 relaxation, 5 runs (48 atoms): from 12 s (24 k-points, 2 steps) to 36 s (24 k-points, 15 steps) on 16 vCPUs (AMD EPYC), summing to 1.9 min.", "r²SCAN+rVV10 single point with band energies, 2 runs (48 atoms, 24 k-points): 15 s (bands at 30 k-points) and 23 s (bands at 106 k-points) on 16 vCPUs (AMD EPYC).", "Together these used 49 vCPU-minutes."]}}